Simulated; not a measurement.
{"material": "Hf0.5Zr0.5O2 with Zn on 3.12% of the cation sites and compensating vacancies on 1.56% of the O sites, as a (111) film at 0% biaxial strain", "wanted": "its permittivity, stiffness and piezoelectric constants", "series": ["Hf0.5Zr0.5O2 with 1 X on cation sites and 1 anion vacancy, in a cell of 32 formula units, as a (111) film at 0% strain: the element X changes", "Hf0.5Zr0.5O2 with 1 Zn on cation sites and 1 anion vacancy, in a cell of 32 formula units, as a (111) film: the strain changes"], "method": "Plane-wave PAW DFT in our DFT code, at 0 K, in a neutral periodic cell of 32 formula units, Zr16Hf15ZnO63, with a smooth cutoff centred at 570 eV (510 in HSE06). Structures were searched with the learned potential PET-MAD, and relaxed on the forces of r²SCAN+rVV10. The cations are in one fixed quasi-random arrangement. Vacancies and guest anions are on the lowest sites that a search of each stress-free phase found. The search for the tetragonal phase leans against forms in which Hf and Zr lose their eighth bond, so such a form can lie lower. The film is a bulk cell with no surfaces, whose plane is held at this strain from the same composition's stress-free polar phase (positive is tensile). It can stretch and shear out of that plane. The other phases are clamped to that plane, each in the lowest of the orientations that fit it best. One that wasn't found may last in an orientation that fits less well. Values in r²SCAN, PBEsol and LDA are each relaxed again in that functional, on its own lattice. Gaps are between the last filled and the first empty level on four k-points that include Γ, after a search for lower electronic states, and HSE06's are on the r²SCAN+rVV10 structures. Optical permittivities and Born charges are by perturbation theory, on k-points that our DFT code refines. The ions' harmonic response, the stiffness and the Berry phases are by finite differences on the k-point (¼, ¼, ¼).", "definitions": "Permittivities are relative and at fixed strain, stiffnesses are at fixed field, and piezoelectric constants are the proper ones. All are those of one domain, with no part from moving walls, hopping defects or a change of phase. Axes 1, 2 and 3 are x, y and z, which lie along or near each cell's a, b and c. In the polar phase a is the long axis, and c points along the polarisation as counted from the fluorite structure. The tetragonal phase has a cell like the fluorite's, and its fourfold axis is that of its largest shift, which is usually a. d33f is along the normal of the film, with the plane across it clamped. A mean is a third of the trace. Stiffnesses are the slopes of the stress in the strained state, and C13 is that of σ3. The effective polar frequency is that at which one vibration with all the Born charges' strength would give the ions' part of the permittivity. The shifts are means along axis 3, for a field or a strain along it, and linearity is tested only there. Coordinations are Hoppe's effective ones.", "known_errors": ["Mean errors of r²SCAN+rVV10 against measurements at room temperature, with marks that were set beforehand: monoclinic and polar fluorites' static permittivity, 17% on 4 values (mark 25%); bulk yttria-stabilised zirconia's static permittivity, 21% on 4 values (mark 20%) and 44% on 1 change with doping, which misses; doped tetragonal and cubic films' static permittivity, 41% on 6 values (mark 25%), which misses; yttria-stabilised zirconia's optical permittivity, 9% on 1 value (mark 10%).", "For HfO2 and its alloys alone, the sizes were off by these amounts: static permittivity −31 to +145% (8 values).", "For ZrO2 and its alloys alone, the sizes were off by these amounts: static permittivity −11 to +27% (6 values); optical permittivity +9% (1 value).", "Laboratories differ by up to about half on these permittivities. Stiffnesses, piezoelectric constants, strained films and uncompensated vacancies weren't checked against measurements.", "Against denser k-meshes, in one or two doped cells, the semilocal permittivities, stiffnesses and e33 moved by 0.2% at most, and the shears' e by under 2%, but the one k-point splits tetragonal HfO2's two equal principal values by up to 6%.", "In 16 polar cells VASP, along our DFT code's patterns of shifts, differed on average by 2.9% in the ions' part of ε33, 3.7% in e33 and 0.6% in C33.", "In 3 doped hafnias, the standard deviation between two or three quasi-random arrangements was 0 to 2% in the monoclinic phase's mean static permittivity, 1 to 5% in the polar one's, 18 to 39% in the tetragonal one's and 7 to 43% in e33.", "In 5 doped zirconias, the standard deviation between two or three quasi-random arrangements was 0 to 1% in the monoclinic phase's mean static permittivity, 1 to 10% in the polar one's, 2 to 7% in the tetragonal one's and 3 to 32% in e33."], "phases": {"polar orthorhombic (Pca2₁)": {"mean_static_permittivity": {"r²SCAN+rVV10": 23.1, "r²SCAN": 23.8, "PBEsol": 24.4, "LDA": 23.1}, "static_permittivity_normal_to_the_film": {"r²SCAN+rVV10": 23.2, "r²SCAN": 23.8, "PBEsol": 24.5, "LDA": 23.1}, "static_permittivity_11_22_33": {"r²SCAN+rVV10": [19.9, 24.5, 24.9], "r²SCAN": [20.4, 25.5, 25.5], "PBEsol": [21.2, 26.4, 25.7], "LDA": [20.0, 24.8, 24.3]}, "mean_optical_permittivity": {"r²SCAN+rVV10": 4.86, "r²SCAN": 4.83, "PBEsol": 5.29, "LDA": 5.29}, "e33_C_per_m2": {"r²SCAN+rVV10": -1.41, "r²SCAN": -1.25, "PBEsol": -1.34, "LDA": -1.54}, "e31_C_per_m2": {"r²SCAN+rVV10": -1.58, "r²SCAN": -1.84, "PBEsol": -1.52, "LDA": -1.19}, "e32_C_per_m2": {"r²SCAN+rVV10": -1.67, "r²SCAN": -1.65, "PBEsol": -1.6, "LDA": -1.56}, "e15_C_per_m2": {"r²SCAN+rVV10": -0.22, "r²SCAN": -0.27, "PBEsol": -0.22, "LDA": -0.15}, "e24_C_per_m2": {"r²SCAN+rVV10": 0.64, "r²SCAN": 0.64, "PBEsol": 0.68, "LDA": 0.7}, "d33f_pm_per_V": {"r²SCAN+rVV10": -2.0, "r²SCAN": -2.26, "PBEsol": -1.9, "LDA": -1.51}, "C11_C22_C33_GPa": {"r²SCAN+rVV10": [364, 385, 384], "r²SCAN": [342, 383, 386], "PBEsol": [350, 369, 368], "LDA": [385, 387, 381]}, "C23_C13_C12_GPa": {"r²SCAN+rVV10": [127, 110, 139], "r²SCAN": [126, 102, 129], "PBEsol": [125, 110, 136], "LDA": [133, 126, 155]}, "C44_C55_C66_GPa": {"r²SCAN+rVV10": [85, 83, 120], "r²SCAN": [83, 78, 115], "PBEsol": [78, 78, 114], "LDA": [83, 86, 123]}, "gap_eV": {"r²SCAN+rVV10": 3.95, "r²SCAN": 4.02, "PBEsol": 3.55, "LDA": 3.52, "HSE06": 5.14}, "lattice_constants_A": {"r²SCAN+rVV10": [5.248, 5.043, 5.073], "r²SCAN": [5.265, 5.054, 5.088], "PBEsol": [5.241, 5.038, 5.066], "LDA": [5.195, 5.0, 5.024]}, "what_explains_them_in_r²SCAN+rVV10": {"angles_deg": [90.0, 90.0, 89.9], "volume_per_cation_site_A3": 33.57, "density_g_per_cm3": 8.054, "by_element": {"Zn": {"coordination": 5.0, "bond_A": 2.084, "bader_charge_e": 1.37, "mean_born_charge_e": 2.4, "shift_against_O_pm_per_MV_per_cm": 1.27, "shift_against_O_pm_per_percent_of_strain": -2.52}, "Hf": {"coordination": 6.7, "bond_A": 2.128, "bader_charge_e": 2.73, "mean_born_charge_e": 5.22, "shift_against_O_pm_per_MV_per_cm": 0.79, "shift_against_O_pm_per_percent_of_strain": -0.99}, "Zr": {"coordination": 6.7, "bond_A": 2.144, "bader_charge_e": 2.69, "mean_born_charge_e": 5.3, "shift_against_O_pm_per_MV_per_cm": 0.86, "shift_against_O_pm_per_percent_of_strain": -1.06}, "O": {"coordination": 3.4, "bond_A": 2.134, "bader_charge_e": -1.35, "mean_born_charge_e": -2.63}}, "mean_stress_in_the_plane_GPa": 0.5, "anions'_mean_polar_shift_A": 0.271, "vacancies'_and_guest_anions'_sites": [{"what": "anion vacancy", "bonded_sites": ["Hf", "Zn", "Zr"], "nearest_dopant_A": 2.0}], "effective_polar_frequency_per_cm": 304, "ions'_part_of_the_permittivity_33": {"linear": 20.1, "between fields of ±1 MV/cm": 20.1}, "with_the_ions_clamped": {"e33_C_per_m2": 0.6, "C33_GPa": 430}, "ions'_part_of_e33_C_per_m2": {"linear": -2.01, "between strains of ±0.5%": -2.02}}}, "tetragonal (P4₂/nmc)": {"orientation": "It has its fourfold axis at about 55° to the film's normal.", "mean_static_permittivity": {"r²SCAN+rVV10": 54.3, "r²SCAN": 65.5, "PBEsol": 59.2, "LDA": 45.7}, "static_permittivity_normal_to_the_film": {"r²SCAN+rVV10": 63.0, "r²SCAN": 78.9, "PBEsol": 70.3, "LDA": 48.4}, "static_permittivity's_principal_values": {"r²SCAN+rVV10": [19.2, 62.1, 81.6], "r²SCAN": [19.5, 74.4, 102.4], "PBEsol": [20.5, 65.5, 91.5], "LDA": [20.2, 52.7, 64.4]}, "mean_optical_permittivity": {"r²SCAN+rVV10": 4.88, "r²SCAN": 4.85, "PBEsol": 5.32, "LDA": 5.36}, "gap_eV": {"r²SCAN+rVV10": 4.53, "r²SCAN": 4.57, "PBEsol": 4.08, "LDA": 4.09, "HSE06": 5.7}, "lattice_constants_A": {"r²SCAN+rVV10": [5.19, 5.071, 5.072], "r²SCAN": [5.213, 5.085, 5.084], "PBEsol": [5.179, 5.066, 5.065], "LDA": [5.112, 5.019, 5.019]}, "share_of_Hf_and_Zr_with_eight_bonds_of_those_that_vacancies_allow": {"r²SCAN+rVV10": 0.88, "r²SCAN": 0.85, "PBEsol": 0.85, "LDA": 1.0}, "what_explains_them_in_r²SCAN+rVV10": {"angles_deg": [89.7, 90.6, 90.2], "volume_per_cation_site_A3": 33.37, "density_g_per_cm3": 8.102, "by_element": {"Zn": {"coordination": 3.6, "bond_A": 1.966, "bader_charge_e": 1.36, "mean_born_charge_e": 2.31, "shift_against_O_pm_per_MV_per_cm": 2.86}, "Hf": {"coordination": 6.5, "bond_A": 2.13, "bader_charge_e": 2.73, "mean_born_charge_e": 5.27, "shift_against_O_pm_per_MV_per_cm": 2.91}, "Zr": {"coordination": 6.6, "bond_A": 2.151, "bader_charge_e": 2.7, "mean_born_charge_e": 5.37, "shift_against_O_pm_per_MV_per_cm": 2.86}, "O": {"coordination": 3.3, "bond_A": 2.137, "bader_charge_e": -1.36, "mean_born_charge_e": -2.65}}, "mean_stress_in_the_plane_GPa": 0.4, "anions'_mean_tetragonal_shift_along_a_b_c_A": [0.27, 0.03, 0.01], "vacancies'_and_guest_anions'_sites": [{"what": "anion vacancy", "bonded_sites": ["Hf", "Hf", "Zn", "Zr"], "nearest_dopant_A": 2.1}], "effective_polar_frequency_per_cm": 185, "ions'_part_of_the_permittivity_33": {"linear": 67.4, "between fields of ±1 MV/cm": 68.6}}}, "monoclinic (P2₁/c)": {"orientation": "It has its long axis (when stress-free) at about 55° to the film's normal, its twofold axis at about 55° to the film's normal and the normal within its acute angle.", "mean_static_permittivity": {"r²SCAN+rVV10": 28.6, "r²SCAN": 27.6, "PBEsol": 26.9, "LDA": 26.6}, "static_permittivity_normal_to_the_film": {"r²SCAN+rVV10": 22.7, "r²SCAN": 22.0, "PBEsol": 22.3, "LDA": 22.5}, "static_permittivity's_principal_values": {"r²SCAN+rVV10": [16.7, 23.8, 45.4], "r²SCAN": [16.9, 24.3, 41.7], "PBEsol": [17.5, 24.2, 39.0], "LDA": [17.2, 23.2, 39.3]}, "mean_optical_permittivity": {"r²SCAN+rVV10": 4.69, "r²SCAN": 4.66, "PBEsol": 5.09, "LDA": 5.1}, "gap_eV": {"r²SCAN+rVV10": 4.26, "r²SCAN": 4.33, "PBEsol": 3.86, "LDA": 3.82, "HSE06": 5.43}, "lattice_constants_A": {"r²SCAN+rVV10": [5.068, 5.174, 5.387], "r²SCAN": [5.081, 5.188, 5.411], "PBEsol": [5.066, 5.171, 5.385], "LDA": [5.025, 5.13, 5.324]}, "what_explains_them_in_r²SCAN+rVV10": {"angles_deg": [85.2, 88.5, 90.5], "volume_per_cation_site_A3": 35.18, "density_g_per_cm3": 7.685, "by_element": {"Zn": {"coordination": 4.8, "bond_A": 2.084, "bader_charge_e": 1.37, "mean_born_charge_e": 2.45, "shift_against_O_pm_per_MV_per_cm": 1.01}, "Hf": {"coordination": 6.2, "bond_A": 2.115, "bader_charge_e": 2.73, "mean_born_charge_e": 5.22, "shift_against_O_pm_per_MV_per_cm": 0.52}, "Zr": {"coordination": 6.1, "bond_A": 2.126, "bader_charge_e": 2.69, "mean_born_charge_e": 5.28, "shift_against_O_pm_per_MV_per_cm": 0.54}, "O": {"coordination": 3.2, "bond_A": 2.123, "bader_charge_e": -1.35, "mean_born_charge_e": -2.62}}, "mean_stress_in_the_plane_GPa": 3.3, "vacancies'_and_guest_anions'_sites": [{"what": "anion vacancy", "bonded_sites": ["Hf", "Zn", "Zr"], "nearest_dopant_A": 2.1}], "effective_polar_frequency_per_cm": 262, "ions'_part_of_the_permittivity_33": {"linear": 13.3, "between fields of ±1 MV/cm": 13.3}}}}, "r²SCAN+rVV10_structure_of_the_polar_phase": {"cell_A": [[10.496, 0.01, -0.006], [0.01, 10.087, -0.006], [0.01, 0.01, 10.146]], "fractional_positions": {"Zn": "0.9673 0.9782 0.9798", "Hf": "0.9831 0.9909 0.5038; 0.0161 0.7615 0.2500; 0.9831 0.4955 0.5028; 0.0156 0.2576 0.7479; 0.7338 0.7595 0.4999; 0.7326 0.2576 0.5000; 0.5161 0.7582 0.7496; 0.5163 0.7602 0.2519; 0.4892 0.4945 0.9987; 0.4835 0.4922 0.4983; 0.5182 0.2593 0.7489; 0.2634 0.9885 0.2529; 0.2316 0.7610 0.0033; 0.2325 0.7597 0.5020; 0.2523 0.2627 0.9886", "Zr": "0.0134 0.7606 0.7543; 0.9864 0.4875 0.9995; 0.0104 0.2634 0.2661; 0.7659 0.9915 0.7487; 0.7728 0.9896 0.2466; 0.7353 0.7580 0.0021; 0.7658 0.4903 0.7516; 0.7658 0.4939 0.2495; 0.7384 0.2538 0.0020; 0.4834 0.9898 0.0013; 0.4833 0.9898 0.5017; 0.5172 0.2573 0.2506; 0.2611 0.9892 0.7563; 0.2651 0.4969 0.7473; 0.2652 0.4936 0.2460; 0.2362 0.2575 0.4995", "O": "0.8595 0.8489 0.8683; 0.8825 0.8534 0.6219; 0.8681 0.8559 0.3757; 0.8792 0.8434 0.1264; 0.9352 0.5861 0.8205; 0.8166 0.5907 0.5700; 0.9339 0.5905 0.3217; 0.8157 0.5835 0.0656; 0.8697 0.3501 0.8753; 0.8833 0.3549 0.6244; 0.8654 0.3571 0.3786; 0.8892 0.3535 0.1280; 0.9325 0.0886 0.8026; 0.8134 0.0878 0.5635; 0.9368 0.0892 0.3236; 0.8383 0.0944 0.0722; 0.6121 0.8931 0.8753; 0.6323 0.8919 0.6249; 0.6167 0.8936 0.3755; 0.6334 0.8956 0.1254; 0.6811 0.6576 0.8193; 0.5664 0.6593 0.5686; 0.6834 0.6608 0.3204; 0.5667 0.6594 0.0742; 0.6179 0.3932 0.8749; 0.6334 0.3935 0.6244; 0.6158 0.3939 0.3757; 0.6373 0.3922 0.1241; 0.6810 0.1583 0.8219; 0.5664 0.1591 0.5714; 0.6865 0.1605 0.3182; 0.5696 0.1559 0.0715; 0.3645 0.8550 0.8771; 0.3813 0.8545 0.6274; 0.3662 0.8536 0.3765; 0.3846 0.8556 0.1265; 0.4344 0.5918 0.8202; 0.3179 0.5911 0.5684; 0.4332 0.5894 0.3175; 0.3161 0.5865 0.0663; 0.3724 0.3597 0.8695; 0.3856 0.3558 0.6222; 0.3646 0.3572 0.3710; 0.3909 0.3566 0.1192; 0.4275 0.0966 0.8261; 0.3150 0.0898 0.5738; 0.4321 0.0897 0.3213; 0.3049 0.0909 0.0727; 0.1133 0.8925 0.8829; 0.1314 0.8949 0.6287; 0.1163 0.8943 0.3804; 0.1388 0.8857 0.1344; 0.1829 0.6617 0.8229; 0.0688 0.6591 0.5732; 0.1846 0.6589 0.3240; 0.0721 0.6475 0.0794; 0.1218 0.3941 0.8748; 0.1339 0.3938 0.6239; 0.1147 0.3983 0.3753; 0.1346 0.3574 0.1216; 0.1773 0.1582 0.8298; 0.0661 0.1616 0.5674; 0.1799 0.1582 0.3178"}}, "notes_on_the_results": {"doubts": ["In every method the monoclinic cell lies 30 to 35% of the way from the pure phase to the tetragonal phase, so its permittivity can be far from an undistorted one's."]}, "run_times": ["one phase's search with PET-MAD, and its r²SCAN+rVV10 relaxations in our DFT code, 6 runs (95 atoms): 557 to 2,485 s each on 4 vCPUs (AMD EPYC).", "one phase's r²SCAN+rVV10 relaxations in our DFT code as a clamped film, with starts and steps from PET-MAD, 3 runs (95 atoms): 153 to 421 s each on 8 vCPUs (AMD EPYC, Intel Xeon).", "r²SCAN+rVV10 relaxations and responses to fields and strains, for 3 phases, in our DFT code (95 atoms): 6,738 s on 16 vCPUs (Intel Xeon Platinum 8488C).", "the phases relaxed again in r²SCAN, in our DFT code, with steps from PET-MAD (95 atoms): 236 s on 8 vCPUs (Intel Xeon).", "r²SCAN relaxations and responses to fields and strains, for 3 phases, in our DFT code (95 atoms): 1,544 s on 16 vCPUs (AMD EPYC).", "the phases relaxed again in PBEsol, in our DFT code, with steps from PET-MAD (95 atoms): 137 s on 8 vCPUs (Intel Xeon).", "PBEsol relaxations and responses to fields and strains, for 3 phases, in our DFT code (95 atoms): 2,890 s on 16 vCPUs (Intel Xeon).", "the phases relaxed again in LDA, in our DFT code, with steps from PET-MAD (95 atoms): 470 s on 8 vCPUs (Intel Xeon).", "LDA relaxations and responses to fields and strains, for 3 phases, in our DFT code (95 atoms): 1,800 s on 16 vCPUs (Intel Xeon).", "HSE06 single points in our DFT code, with a search for lower electronic states (95 atoms): 29 s on one H100."]}